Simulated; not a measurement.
{"formula": "Mn3Al2Si3O12", "space_group": "Ia-3d", "property": "the elastic constants, and the bulk, shear and Young's moduli", "method": {"name": "small strains, starting from the crystal as relaxed in vdW-DF3-opt2", "program": "VASP 6.6.1", "run_in": "vdW-DF3-opt2", "as_run": ["VASP strained the relaxed crystal, in vdW-DF3-opt2."], "in_general": "The cell is strained slightly along each independent direction, its atoms are relaxed, and the elastic constants are read from the stresses, in the ground state's own method and magnetic order. The moduli are Hill's means for a dense polycrystal at 0 K. They say how a perfect crystal gives at first, and nothing of when it yields or breaks. Our DFT code, VASP or ABINIT gives the forces and stresses, and our own scripts fit the constants to them. Outside our DFT code they also relax the atoms, and they correct VASP's stress for its cutoff."}, "notes": ["VASP strained the relaxed crystal, in vdW-DF3-opt2."], "values": {"bulk_modulus_in_GPa": 167, "shear_modulus_in_GPa": 85, "Young's_modulus_in_GPa": 218}, "structure": {"cell": {"a": 11.646}, "sites": [["Mn", "24c", 0.125, 0, 0.25], ["Al", "16a", 0, 0, 0], ["Si", "24d", 0.375, 0, 0.25], ["O", "96h", 0.0345, 0.0483, 0.6522]], "relaxed_in": "vdW-DF3-opt2", "starting_structure": "a measured one from the Crystallography Open Database"}, "notes_on_the_results": {"notes": ["Elastic constants in GPa (atoms relaxed under strains of about 1%, averaged over magnetic domains): C₁₁ = 287, C₁₂ = 108, C₄₄ = 81.9.", "A polycrystal, by Hill's mean: bulk modulus 167 GPa, shear modulus 84.8 GPa, Young's modulus 218 GPa, Poisson's ratio 0.28."]}, "run_times": {"this_calculation": ["The learned potential PET-OMat, finite-difference Hessian to precondition DFT's relaxation, 5 runs (80 atoms): 35 to 91 s each on 4 vCPUs (AMD EPYC), summing to 5.5 min.", "VASP, vdW-DF3-opt2 relaxation in a fixed cell for the elastic constants, 5 runs (80 atoms, 3×3×3 k-mesh, spin-polarised): from 32 min (3 steps) to 2.8 h (6 steps) on 32 vCPUs, summing to 8.1 h.", "Together these used 260 vCPU-hours."]}}